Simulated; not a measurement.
{"formula": "MnAl2Se3S", "space_group": "P1", "property": "magnetic ground state among collinear orders", "method": {"name": "r²SCAN", "program": "dft", "known_error": "On insulators without a U in our tests, it told rightly whether a magnet has a net moment or is an antiferromagnet in 124 of 135, missed measured ordered moments by 0.4 μB on average, and gave an order to 9 of 22 that really have none. Its competing phases and elements may have used one too. Put on one zero, their energies agreed within 0.13 meV per atom in nine of ten, but about one magnetic run in fifty ended in another state."}, "notes": ["The moments are spins alone, and a site's is that within a sphere whose radius is about 0.4 of its atom's shortest bond."], "caution": "Some of these results are doubtful; see the notes after them.", "values": {"magnetic_order": "antiferromagnetic", "kind_of_order_is_decided_in_this_method": true, "net_moment_μB_per_formula_unit": 0.0, "site_moments_μB": {"Mn": [4.24, -4.24]}, "list_of_orders": [{"order": "the ground state's order (spins opposed in none of the Mn–Mn pairs at 5.63 Å, all at 5.68 Å, half at 6.63 Å, none at 6.67 Å and all at 6.70 Å)", "energy_meV_per_magnetic_atom": -4.5}, {"order": "spins opposed in all of the Mn–Mn pairs at 5.63 Å, none at 5.68 Å, none at 6.63 Å, all at 6.67 Å and all at 6.70 Å", "energy_meV_per_magnetic_atom": -4.3}, {"order": "spins opposed in all of the Mn–Mn pairs at 5.63 Å, none at 5.68 Å, all at 6.63 Å, none at 6.67 Å and none at 6.70 Å", "energy_meV_per_magnetic_atom": -4.3}, {"order": "spins opposed in none of the Mn–Mn pairs at 5.63 Å, all at 5.68 Å, half at 6.63 Å, all at 6.67 Å and none at 6.70 Å", "energy_meV_per_magnetic_atom": -4.1}, {"order": "parallel spins", "energy_meV_per_magnetic_atom": 0}]}, "structure": {"cell": {"a": 5.628, "b": 5.679, "c": 6.631, "alpha": 115.28, "beta": 114.29, "gamma": 90.54}, "sites": [["Mn", "1a", 0, 0, 0], ["Al", "1a", 0.2418, 0.7312, 0.4868], ["Al", "1a", 0.4846, 0.4861, 0.9951], ["Se", "1a", 0.1123, 0.5899, 0.7261], ["Se", "1a", 0.6003, 0.1188, 0.7272], ["Se", "1a", 0.8598, 0.8613, 0.2601], ["S", "1a", 0.3692, 0.389, 0.2463]], "relaxed_in": "r²SCAN", "starting_structure": "a calculated one from the Open Quantum Materials Database"}, "ground_state": {"method": "r²SCAN", "program": "dft", "energy_above_hull_meV_per_atom": 3}, "notes_on_the_results": {"notes": ["By their coarse meshes of k-points, the list's energies can be several meV off.", "Spins are parallel out to 5.63 Å, and opposed in all of the Mn–Mn pairs at 5.68 Å and in half at 6.63 Å. The spins form alternating (0 1 −1) layers, 5.0 Å apart.", "This is the lowest state found from eight collinear starts. The list's distances and energies, per Mn, are from rougher runs with fewer k-points, on the structure relaxed from parallel spins. With the full k-points, and relaxed only where that promised a gain, this state lies 4.5 meV per Mn below parallel spins. Relaxing this order promised next to no gain, so its structure is the one to which the parallel start relaxed. The list leaves out further states, from −2.3 up.", "Without a U, the gap in r²SCAN of a compound with moments on an open d shell can be several times too narrow."]}}